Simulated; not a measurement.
{"material": "amorphous SiO₂/largely crystalline HfO₂ with an oxide layer of 50% Hg and 50% Yb", "family": "dipole layers between amorphous silica and largely crystalline hafnia", "design": {"dopant": "Yb", "codopant": "Hg", "share": 50}, "added_cations_1e14_per_cm2": {"Hg": 3.63, "Yb": 3.63}, "method": "Learned potentials made this structure. NEP89 quenched the two films, and PET-MAD relaxed them, and then, with every mass set to 25 u, melted the middle of the stack at 5000 K, held it at 3200 K for 4.5 ps, cooled it to 1400 K in 9 ps and then to 100 K, and relaxed it. r²SCAN in VASP at 420 eV (PAW, Γ point, dipole correction) then relaxed it for up to 12 steps, towards 0.12 eV/Å. Atoms tagged 0 stayed where the potentials put them, and those tagged 2 moved as one body. A threshold shift is the vacuum step of a blank, which is the same stack with a layer of HfO₂, less this stack's. The learned potential is poor for open 4f shells, so it melted Lu in place of Yb, and only the DFT relaxation tells the two apart. There Yb is trivalent, with its 4f electrons held in the core, so their levels are left out of the gap. Our DFT code has no PAW file of Eu, Gd or Yb with 4f in the core, so VASP calculated these cells. The undoped ones are our DFT code's.", "check_against_measurements": "This method missed its check: for six elements, differences between mean shifts were 0.32 V off, where 0.25 was allowed and predicting no change gives 0.44. That supports a large change's direction, and not its size. The other quantities are unchecked. No measured shift was compared for Hg. No measured shift was compared for Yb.", "limits": "There is no silicon channel, gate metal or fixed charge, and the layer was put at the interface by hand. The potentials have no explicit long-range electrostatics. PET-MAD's energies favour large dipoles more than r²SCAN's do, so it probably exaggerates differences between layers. The slab's free faces can set its gap. The melt's height is fixed by an assumed volume for each oxide, which the added thickness mostly repeats.", "note": "This is one small glass. Its step scatters from glass to glass by 0.6 to 1.2 V, depending on the layer, so only the mean of many is a prediction. A state's shares are of its weight inside VASP's PAW spheres, and another division would give other shares.", "zero_of_the_shifts": "The blank only adds HfO₂ to HfO₂, which should shift nothing, yet its vacuum step lies 0.26 ± 0.05 V from that of the stack with no layer, for an unknown cause. So the zero of these shifts is unsure by about that much, and those from the blank were mostly more negative than the measured ones.", "r2SCAN": {"vacuum_step_hafnia_less_silica_eV": -1.532, "slab_gap_eV": 2.543, "highest_filled_state_shares": {"O": 0.91, "Si": 0.0, "Hf": 0.0, "Yb": 0.03, "Hg": 0.05}, "lowest_empty_state_shares": {"O": 0.42, "Si": 0.01, "Hf": 0.05, "Yb": 0.03, "Hg": 0.48}, "threshold_shift_V": 0.193, "largest_force_left_eV_per_angstrom": 0.132, "dopants": {"Hg": {"effective_coordination_number": 2.26, "oxygen_bond_angstrom": 2.076, "share_of_its_oxygens_on_Si": 0.7, "share_of_its_oxygens_on_Hf": 0.4}, "Yb": {"effective_coordination_number": 5.53, "oxygen_bond_angstrom": 2.214, "share_of_its_oxygens_on_Si": 0.68, "share_of_its_oxygens_on_Hf": 0.59}}, "Si_O_Si_bridges": 36, "oxygens_on_one_Si": 24, "O_O_bonds": 0}, "structure_from_the_learned_potentials": {"cell_angstrom": [10.5, 10.5, 29.0], "elements": "O Si O O O O Si O O O Si O O O Si O O Si O Si O Si O O O Si O Si Si O Si Si O O O O Si O O O O O Si O O O O O Si Si Si Si O O O O O O O O Si O O Si Si Si O O Si O Si O Hf O O O Hf Hf Hf O O O Hf Hf O O O Hf Hf O O Hf O O O O Hf O O Hf Hf Hf O O O O O O Hf O Hf O O O O O Hf O Hf Hf O Hf O Hf O O O O O O Hf O Hf O O O O O Hf Hf O O O O Yb Hg O Yb O O O Yb Hg O O Hg O O Yb O Hg O", "tags": "101011110110010110111010100010111101110000100001001010100100000101101100222222211122122112121111122112221122211121212121212121212211221212111211111111111111111111", "positions_angstrom": [[6.092, 3.554, 14.35], [9.276, 6.598, 8.769], [7.361, 4.399, 11.603], [2.996, 5.014, 5.052], [0.506, 5.024, 10.883], [3.552, 2.458, 12.977], [5.234, 5.636, 18.951], [1.926, 9.857, 10.64], [1.563, 6.036, 6.783], [8.987, 6.485, 10.371], [2.162, 8.323, 11.179], [9.256, 2.443, 7.337], [2.486, 1.594, 8.776], [1.481, 2.692, 11.109], [8.118, 1.306, 7.226], [9.151, 2.919, 12.985], [0.702, 7.692, 11.323], [5.619, 5.34, 8.323], [4.103, 0.893, 10.885], [2.946, 0.392, 9.86], [1.563, 9.699, 20.25], [3.418, 9.474, 7.306], [4.714, 6.538, 12.37], [8.483, 7.932, 8.251], [3.14, 4.681, 11.596], [4.455, 5.193, 5.755], [5.246, 6.572, 5.393], [1.819, 4.564, 6.12], [10.076, 9.773, 15.811], [4.248, 5.209, 7.413], [4.004, 5.921, 10.995], [0.354, 3.53, 10.246], [6.002, 0.493, 14.651], [8.979, 6.748, 17.699], [0.328, 7.123, 8.716], [9.923, 6.296, 12.963], [8.225, 3.017, 11.651], [5.223, 8.559, 13.939], [0.644, 3.569, 8.624], [4.739, 2.2, 7.469], [10.146, 8.079, 6.341], [4.772, 8.794, 6.73], [4.026, 7.599, 13.418], [6.522, 4.073, 7.804], [7.016, 1.912, 6.192], [3.622, 9.763, 8.909], [6.17, 6.789, 7.851], [3.099, 7.173, 10.421], [5.922, 2.996, 6.713], [5.887, 7.631, 6.478], [2.432, 3.347, 12.285], [8.675, 8.676, 6.825], [2.892, 8.456, 12.638], [8.685, 10.321, 6.874], [9.34, 2.97, 10.432], [0.257, 4.085, 6.016], [2.465, 3.141, 6.641], [3.544, 9.966, 15.35], [2.119, 8.528, 7.159], [7.323, 1.287, 8.64], [10.026, 3.853, 7.47], [3.101, 0.407, 6.573], [5.366, 3.873, 5.453], [10.274, 6.372, 11.39], [0.922, 7.451, 7.222], [6.745, 3.59, 15.826], [1.381, 3.664, 13.558], [9.201, 5.213, 7.87], [5.149, 9.703, 15.091], [5.094, 5.428, 9.879], [3.167, 1.871, 7.321], [7.318, 8.254, 5.987], [9.712, 2.472, 22.418], [8.357, 9.476, 23.879], [3.106, 5.972, 23.889], [8.356, 5.971, 23.88], [9.724, 5.971, 22.412], [7.055, 4.219, 23.518], [9.724, 9.473, 22.41], [9.414, 5.911, 20.276], [4.234, 5.911, 20.234], [3.151, 8.381, 18.188], [1.81, 7.721, 23.519], [7.061, 7.722, 23.51], [0.394, 7.759, 18.982], [8.298, 0.736, 21.928], [5.907, 2.474, 23.947], [8.259, 4.195, 19.856], [8.846, 7.78, 19.567], [3.048, 4.214, 21.938], [5.182, 6.893, 17.947], [1.802, 0.724, 23.526], [4.504, 4.21, 18.457], [6.589, 0.368, 18.578], [6.982, 2.579, 19.766], [0.858, 9.994, 16.805], [5.204, 9.088, 18.508], [0.654, 2.472, 23.948], [5.577, 4.219, 22.134], [9.971, 2.835, 14.72], [2.811, 4.163, 19.734], [4.472, 5.972, 22.416], [0.328, 4.219, 22.135], [5.916, 5.977, 23.938], [9.168, 1.212, 17.997], [9.526, 2.453, 20.266], [3.06, 7.724, 21.934], [5.576, 0.726, 22.134], [4.46, 2.473, 22.425], [1.684, 2.218, 19.58], [2.847, 0.594, 19.915], [7.85, 6.918, 14.774], [5.917, 9.47, 23.94], [8.657, 9.277, 16.44], [5.587, 7.724, 22.122], [0.937, 2.425, 16.262], [7.055, 0.725, 23.517], [9.648, 0.682, 15.08], [4.471, 9.474, 22.418], [8.266, 0.839, 19.756], [3.098, 2.475, 23.907], [2.228, 7.891, 19.911], [8.299, 4.213, 21.93], [5.378, 2.139, 18.626], [0.665, 5.975, 23.942], [3.329, 6.979, 14.771], [3.106, 9.475, 23.89], [4.146, 2.41, 20.292], [0.328, 0.726, 22.135], [3.047, 0.736, 21.939], [9.817, 6.655, 14.905], [4.037, 0.615, 18.237], [1.803, 4.219, 23.525], [8.348, 2.474, 23.897], [9.525, 4.137, 18.266], [0.339, 7.723, 22.125], [7.04, 8.301, 18.912], [8.312, 7.724, 21.925], [0.237, 2.547, 18.214], [0.311, 5.829, 18.234], [9.241, 9.622, 20.251], [0.664, 9.469, 23.941], [5.795, 9.14, 16.479], [1.69, 5.862, 19.893], [7.653, 0.692, 16.384], [2.42, 1.132, 15.788], [1.032, 6.514, 16.44], [5.559, 1.968, 13.125], [8.192, 2.771, 15.722], [6.006, 2.43, 16.766], [6.746, 5.383, 19.431], [7.099, 7.094, 16.811], [7.32, 5.624, 13.205], [6.756, 5.008, 16.523], [4.319, 9.465, 20.305], [5.78, 0.993, 9.758], [9.998, 4.732, 15.294], [7.118, 1.836, 11.723], [2.139, 8.355, 16.286], [0.191, 8.541, 14.886], [2.181, 5.148, 14.789], [1.6, 4.195, 18.09]]}, "structure_after_r2SCAN": {"cell_angstrom": [10.5, 10.5, 29.0], "elements": "O Si O O O O Si O O O Si O O O Si O O Si O Si O Si O O O Si O Si Si O Si Si O O O O Si O O O O O Si O O O O O Si Si Si Si O O O O O O O O Si O O Si Si Si O O Si O Si O Hf O O O Hf Hf Hf O O O Hf Hf O O O Hf Hf O O Hf O O O O Hf O O Hf Hf Hf O O O O O O Hf O Hf O O O O O Hf O Hf Hf O Hf O Hf O O O O O O Hf O Hf O O O O O Hf Hf O O O O Yb Hg O Yb O O O Yb Hg O O Hg O O Yb O Hg O", "tags": "101011110110010110111010100010111101110000100001001010100100000101101100222222211122122112121111122112221122211121212121212121212211221212111211111111111111111111", "positions_angstrom": [[5.887, 3.708, 14.186], [9.276, 6.598, 8.769], [7.186, 4.432, 11.552], [2.996, 5.014, 5.052], [0.501, 5.072, 10.856], [3.37, 2.426, 12.987], [5.146, 5.802, 18.732], [1.872, 9.892, 10.58], [1.563, 6.036, 6.783], [8.961, 6.492, 10.365], [2.104, 8.355, 11.116], [9.256, 2.443, 7.337], [2.486, 1.594, 8.776], [1.375, 2.707, 11.102], [8.118, 1.306, 7.226], [9.121, 3.11, 12.868], [0.643, 7.747, 11.289], [5.619, 5.34, 8.323], [4.089, 0.904, 10.897], [2.936, 0.402, 9.852], [1.498, 9.867, 20.066], [3.418, 9.474, 7.306], [4.645, 6.575, 12.314], [8.483, 7.932, 8.251], [3.122, 4.651, 11.556], [4.455, 5.193, 5.755], [5.246, 6.572, 5.393], [1.819, 4.564, 6.12], [9.989, 9.948, 15.638], [4.248, 5.209, 7.413], [3.942, 5.928, 10.955], [0.292, 3.579, 10.229], [5.91, 0.658, 14.468], [8.926, 6.915, 17.429], [0.328, 7.123, 8.716], [9.922, 6.34, 12.954], [8.146, 3.107, 11.576], [5.203, 8.672, 13.795], [0.644, 3.569, 8.624], [4.739, 2.2, 7.469], [10.146, 8.079, 6.341], [4.772, 8.794, 6.73], [4.006, 7.693, 13.322], [6.522, 4.073, 7.804], [7.016, 1.912, 6.192], [3.622, 9.763, 8.909], [6.17, 6.789, 7.851], [3.017, 7.165, 10.379], [5.922, 2.996, 6.713], [5.887, 7.631, 6.478], [2.32, 3.378, 12.267], [8.675, 8.676, 6.825], [2.865, 8.531, 12.546], [8.685, 10.321, 6.874], [9.246, 3.101, 10.341], [0.257, 4.085, 6.016], [2.465, 3.141, 6.641], [3.466, 10.087, 15.145], [2.119, 8.528, 7.159], [7.323, 1.287, 8.64], [10.026, 3.853, 7.47], [3.101, 0.407, 6.573], [5.366, 3.873, 5.453], [10.251, 6.408, 11.386], [0.922, 7.451, 7.222], [6.598, 3.75, 15.633], [1.285, 3.803, 13.508], [9.201, 5.213, 7.87], [5.072, 9.857, 14.908], [5.049, 5.439, 9.857], [3.167, 1.871, 7.321], [7.318, 8.254, 5.987], [9.623, 2.654, 22.192], [8.268, 9.658, 23.653], [3.017, 6.154, 23.662], [8.267, 6.153, 23.654], [9.635, 6.153, 22.185], [6.966, 4.401, 23.291], [9.635, 9.655, 22.184], [9.319, 6.099, 20.047], [4.167, 6.079, 20.03], [3.069, 8.57, 18.02], [1.721, 7.903, 23.292], [6.972, 7.904, 23.284], [0.312, 7.923, 18.778], [8.209, 0.918, 21.702], [5.818, 2.656, 23.72], [8.173, 4.374, 19.641], [8.782, 7.967, 19.313], [2.959, 4.396, 21.711], [5.082, 7.07, 17.74], [1.713, 0.906, 23.299], [4.414, 4.373, 18.26], [6.506, 0.53, 18.408], [6.917, 2.757, 19.544], [0.78, 10.193, 16.62], [5.132, 9.259, 18.317], [0.565, 2.654, 23.722], [5.488, 4.402, 21.907], [9.871, 3.008, 14.629], [2.73, 4.327, 19.525], [4.383, 6.154, 22.19], [0.239, 4.401, 21.909], [5.827, 6.159, 23.712], [9.061, 1.416, 17.8], [9.448, 2.631, 20.063], [2.972, 7.906, 21.708], [5.487, 0.908, 21.908], [4.371, 2.655, 22.199], [1.614, 2.379, 19.394], [2.769, 0.757, 19.702], [7.79, 7.103, 14.606], [5.828, 9.652, 23.714], [8.574, 9.456, 16.294], [5.498, 7.906, 21.896], [0.822, 2.553, 16.123], [6.966, 0.907, 23.291], [9.531, 0.853, 14.91], [4.382, 9.656, 22.192], [8.185, 1.019, 19.544], [3.009, 2.657, 23.68], [2.123, 8.059, 19.708], [8.21, 4.395, 21.703], [5.301, 2.294, 18.444], [0.576, 6.158, 23.716], [3.311, 7.12, 14.697], [3.017, 9.657, 23.664], [4.066, 2.578, 20.084], [0.239, 0.908, 21.908], [2.958, 0.918, 21.713], [9.737, 6.794, 14.876], [3.964, 0.784, 18.034], [1.714, 4.401, 23.298], [8.26, 2.656, 23.671], [9.443, 4.302, 18.082], [0.25, 7.905, 21.899], [6.965, 8.452, 18.682], [8.223, 7.906, 21.698], [0.152, 2.713, 18.053], [0.23, 5.976, 18.037], [9.142, 9.796, 20.032], [0.575, 9.651, 23.715], [5.725, 9.333, 16.307], [1.619, 6.027, 19.68], [7.555, 0.854, 16.187], [2.363, 1.316, 15.563], [0.983, 6.687, 16.289], [5.436, 2.106, 12.946], [8.041, 2.929, 15.503], [5.896, 2.592, 16.599], [6.67, 5.544, 19.184], [7.0, 7.269, 16.614], [7.272, 5.75, 13.097], [6.642, 5.182, 16.308], [4.264, 9.667, 20.103], [5.788, 0.934, 9.768], [9.89, 4.875, 15.261], [7.101, 1.875, 11.654], [2.046, 8.545, 16.13], [0.102, 8.687, 14.749], [2.148, 5.353, 14.575], [1.508, 4.346, 17.91]]}, "run_times": ["melt and quench of 2 cells with the learned potential PET-MAD, 64 runs (162 atoms): 2,066 to 5,110 s each on 4 vCPUs (AMD EPYC, Intel Xeon).", "r²SCAN relaxation in VASP, 114 runs (162 atoms): 1,235 to 19,064 s each on 16 vCPUs (AMD EPYC, Intel Xeon).", "HSE06 single point in VASP, 3 runs (162 atoms): 1,603 to 1,974 s each on 16 vCPUs (AMD EPYC)."]}